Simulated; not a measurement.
{"formula": "C26H18Br4CuN4O2", "space_group": "P-1", "property": "orbital make-up of the electronic states", "method": {"name": "r²SCAN+rVV10, with Löwdin's projections of the states", "program": "our DFT code", "known_error": "In our tests on 61 crystals, our DFT code and VASP agreed within 0.05 eV on a centre and 1 point on a share nine times in ten, but another choice of orbitals often changes a share by 10 to 60% of itself, and typically moves a centre by 0.1 eV, or by 0.3 for an early metal's d and 0.7 for a metal's p."}, "notes": ["Our DFT code projects the states on free atoms' orbitals, made orthogonal by Löwdin's method, and our own script averages over energy, so counts and shares are approximate.", "A shell's centre is the mean energy of the middle 80% of its filled states, over all its element's atoms, and its marks are the means around their 10% and 90% points. Its count includes its share of the bonds, so a formally empty shell has one too.", "Energies are from the valence-band top, and states are counted down to −12 eV. A shell may have gaps between its marks, so its centre is a mean and needn't be a level. Weight in a distant band can pull a mark far out, and the centre too.", "The shares of the highest filled and the lowest empty state are means over any states that are degenerate with them. Those within 0.3 eV can differ, since a flatter band nearby can outweigh that state.", "The rest of the states lies in shells that aren't named, such as most elements' outer s, or in no orbital, as between the atoms. Most metals' empty p shells aren't projected on, so their neighbours' counts and shares take in part of that weight.", "These states are calculated without spin–orbit coupling, which would split Br 4p.", "The remaining notes are on the crystal's structure and ground state.", "r²SCAN binds monovalent Cu in halides too weakly against divalent Cu and the metal, by 0.3 to 0.5 eV for each Cu atom in our tests against measurement. So it makes the real CuCl, CuBr and CuI unstable, and halides with less Cu too stable.", "Without a U, the gap in r²SCAN+rVV10 of a compound with moments on an open d shell can be several times too narrow.", "r²SCAN+rVV10 can choose the wrong magnetic order, or give one to a crystal that really has none."], "caution": "Some of these results are doubtful; see the notes after them.", "values": {"filled_shells": {"N 2p": {"electrons_per_atom": 3.9, "centre_eV": -5.92, "lower_mark_eV": -10.0, "upper_mark_eV": -1.1}, "H 1s": {"electrons_per_atom": 0.6, "centre_eV": -6.63, "lower_mark_eV": -10.1, "upper_mark_eV": -3.9}, "Cu 3d": {"electrons_per_atom": 9.4, "centre_eV": -3.07, "lower_mark_eV": -4.9, "upper_mark_eV": -1.9}, "C 2p": {"electrons_per_atom": 2.7, "centre_eV": -5.46, "lower_mark_eV": -10.0, "upper_mark_eV": -1.4}, "O 2p": {"electrons_per_atom": 4.1, "centre_eV": -6.44, "lower_mark_eV": -10.5, "upper_mark_eV": -3.4}, "Br 4p": {"electrons_per_atom": 5.3, "centre_eV": -2.34, "lower_mark_eV": -5.0, "upper_mark_eV": -1.3}}, "shares_within_0.3_eV_of_the_valence_band_top_percent": {"C 2p": 61, "N 2p": 30, "Br 4p": 5, "O 2p": 2, "the rest": 1}, "shares_within_0.3_eV_of_the_conduction_band_bottom_percent": {"Cu 3d": 46, "Br 4p": 33, "N 2p": 10, "C 2p": 2, "O 2p": 1, "the rest": 7}, "shares_of_the_highest_filled_state_percent": {"C 2p": 65, "N 2p": 26, "O 2p": 3, "Br 4p": 3, "Cu 3d": 1, "the rest": 1}, "shares_of_the_lowest_empty_state_percent": {"Cu 3d": 47, "Br 4p": 33, "N 2p": 10, "C 2p": 2, "O 2p": 1, "the rest": 7}, "other_spins_edge_below_the_valence_band_top_eV": 0.01, "other_spins_edge_above_the_conduction_band_bottom_eV": 1.79, "top_and_bottom_have_opposite_spins": false}, "structure": {"cell": {"a": 7.782, "b": 8.926, "c": 9.546, "alpha": 80.36, "beta": 72.08, "gamma": 84.75}, "sites": [["N", "2i", 0.0293, 0.9079, 0.8226], ["N", "2i", 0.2194, 0.4346, 0.1016], ["H", "2i", 0.0948, 0.2529, 0.5453], ["H", "2i", 0.1511, 0.5274, 0.1425], ["H", "2i", 0.189, 0.3987, 0.0172], ["H", "2i", 0.2777, 0.8825, 0.1777], ["H", "2i", 0.2917, 0.89, 0.9595], ["H", "2i", 0.3597, 0.074, 0.5356], ["H", "2i", 0.3699, 0.5792, 0.6443], ["H", "2i", 0.4496, 0.8917, 0.3535], ["H", "2i", 0.4361, 0.2203, 0.9775], ["Cu", "1a", 0, 0, 0], ["C", "2i", 0.0452, 0.1673, 0.3629], ["C", "2i", 0.0941, 0.0674, 0.2585], ["C", "2i", 0.136, 0.1752, 0.4641], ["C", "2i", 0.1465, 0.8014, 0.7653], ["C", "2i", 0.2407, 0.9656, 0.2535], ["C", "2i", 0.2846, 0.0737, 0.4572], ["C", "2i", 0.3054, 0.7389, 0.8021], ["C", "2i", 0.335, 0.9708, 0.3547], ["C", "2i", 0.3651, 0.7948, 0.9071], ["C", "2i", 0.3733, 0.3809, 0.1322], ["C", "2i", 0.4103, 0.6231, 0.7279], ["C", "2i", 0.4327, 0.4321, 0.2411], ["C", "2i", 0.4812, 0.2644, 0.0588], ["O", "2i", 0.1069, 0.7505, 0.6532], ["Br", "2i", 0.13, 0.2357, 0.8431], ["Br", "2i", 0.286, 0.5774, 0.3541]], "relaxed_in": "r²SCAN+rVV10", "starting_structure": "a measured one from the Crystallography Open Database"}, "ground_state": {"method": "r²SCAN+rVV10", "program": "our DFT code", "energy_above_hull_meV_per_atom": 270, "magnetic_order": "ferromagnetic", "kind_of_order_is_decided_in_this_method": false}, "notes_on_the_results": {"notes": ["What a shell has below the lowest energy that is counted, as in the 2s bands of N, O and F, is left out, so its count can be short. That limit may run through a band here, so the marks and centres of N 2p, H 1s and O 2p may depend on it.", "The remaining notes are on the crystal's structure and ground state.", "Its volume ends 6% smaller than in the measured structure from which it began. The calculation leaves out thermal and zero-point expansion.", "The magnetic order is undecided, since the lowest states are too close to rank with confidence. The spins lie 7.8 Å or more apart and hardly couple, so they would be paramagnetic at all but the lowest temperatures."]}, "run_times": {"this_property": ["Our DFT code, r²SCAN+rVV10 single point with density of states (55 atoms, 4×4×4 k-mesh, 392-point k-mesh for the density of states, spin-polarised): 21 min on 16 vCPUs (Intel Xeon)."]}}